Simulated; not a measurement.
{"formula": "Sb2Te2Se", "space_group": "R3m", "property": "Seebeck coefficient against doping and temperature", "of": {"carriers": "electrons"}, "method": {"name": "Boltzmann equation at a constant relaxation time, on HSE06's bands with spin–orbit coupling, as our own script fitted them to its levels and r²SCAN's", "program": "The DFT code and BoltzTraP2 26.3.1", "known_error": "In our tests on 16 doped crystals with gaps under 1 eV in r²SCAN, it missed 66 measured coefficients by 20 μV/K in the median, and nine in ten by under 70. Our checks add no k-points between the lines that a note describes, so a value can occasionally be off by several times what they show, above all where many bands cross near an edge, as in a supercell."}, "notes": ["Each mass is that of one parabolic band with as many electrons and the same conductivity or Seebeck coefficient. Those are of the electrons alone, and count the undoped crystal's own among them.", "The values without an axis are for grains of all orientations side by side.", "While one sign of carrier conducts, the coefficient depends on how the relaxation time changes with energy, and not on its length. The second set of values has scattering in proportion to the density of states, which in doped crystals missed measurements by more, nearly always falling short, and sometimes had the wrong sign.", "Doping only moves the Fermi level in the static crystal's bands, which is crude at 10²¹ per cm³. Phonon drag and polarons are left out, and whether the crystal can be so doped or so heated isn't calculated.", "The remaining notes are on the crystal's structure and ground state.", "The ground state's two gaps alone don't show whether spin–orbit coupling has inverted the bands.", "Without spin–orbit coupling, a narrow gap in r²SCAN+rVV10 of a compound of Sb, Te, Hg or Tl can be too wide as well as too narrow.", "With spin–orbit coupling a gap in r²SCAN+rVV10 is usually too narrow, unless the bands are inverted, so it needn't be nearer the real one than the gap without."], "caution": "Some of these results are doubtful; see the notes after them.", "structure": {"cell": {"a": 4.202, "c": 30.187}, "sites": [["Sb", "3a", 0, 0, 0], ["Sb", "3a", 0, 0, 0.1995], ["Te", "3a", 0, 0, 0.3906], ["Te", "3a", 0, 0, 0.5986], ["Se", "3a", 0, 0, 0.8178]], "relaxed_in": "r²SCAN+rVV10", "starting_structure": "a calculated one from the Alexandria database"}, "values": {"net_doping_per_cm3": [1e+18, 1e+19, 1e+20, 1e+21], "seebeck_coefficient_microvolt_per_K": {"300 K": [-285, -131, -71, null], "600 K": [-178, -249, -137, -90], "900 K": [-16, -188, -204, -119]}, "seebeck_coefficient_with_scattering_by_density_of_states_microvolt_per_K": {"300 K": [-228, -53, -9, null], "600 K": [-206, -130, -23, -25], "900 K": [-113, -140, -57, -27]}, "seebeck_coefficient_by_axis_microvolt_per_K": {"a": {"300 K": [null, -131, -70, null], "600 K": [-197, -247, -133, -84], "900 K": [-42, -199, -197, -111]}, "c": {"300 K": [null, null, -80, null], "600 K": [null, -264, -168, -119], "900 K": [137, -109, -260, -154]}}, "conductivity_over_relaxation_time_1e18_per_ohm_m_s": {"300 K": [0.16, 1.5, 9.3, null], "600 K": [0.24, 1.2, 8.7, 71], "900 K": [1.2, 1.5, 8.2, 69]}, "conductivity_over_relaxation_time_by_axis_1e18_per_ohm_m_s": {"a": {"300 K": [null, 2.0, 13, null], "600 K": [0.32, 1.6, 12, 88], "900 K": [1.5, 2.0, 11, 84]}, "c": {"300 K": [null, null, 2.6, null], "600 K": [0.075, 0.3, 2.6, 38], "900 K": [0.5, 0.53, 2.8, 38]}}, "undoped_seebeck_coefficient_microvolt_per_K": {"300 K": null, "600 K": 16, "900 K": 11}, "undoped_seebeck_coefficient_with_scattering_by_density_of_states_microvolt_per_K": {"300 K": null, "600 K": -140, "900 K": -106}, "undoped_seebeck_coefficient_by_axis_microvolt_per_K": {"a": {"300 K": null, "600 K": -13, "900 K": -16}, "c": {"300 K": null, "600 K": null, "900 K": 165}}, "undoped_conductivity_over_relaxation_time_1e18_per_ohm_m_s": {"300 K": 0.0035, "600 K": 0.2, "900 K": 1.1}, "undoped_conductivity_over_relaxation_time_by_axis_1e18_per_ohm_m_s": {"a": {"300 K": null, "600 K": 0.26, "900 K": 1.5}, "c": {"300 K": null, "600 K": 0.076, "900 K": 0.51}}, "undoped_carriers_of_each_sign_per_cm3": {"300 K": 1.1e+16, "600 K": 8.6e+17, "900 K": 6.3e+18}, "fermi_level_above_the_conduction_band_bottom_eV": {"300 K": [-0.02, 0.07, 0.21, null], "600 K": [-0.09, 0.01, 0.18, 0.48], "900 K": [-0.1, -0.05, 0.14, 0.46]}, "conductivity_mass_in_electron_masses": {"300 K": [0.17, 0.19, 0.3, null], "600 K": [0.23, 0.24, 0.32, 0.39], "900 K": [0.29, 0.3, 0.34, 0.41]}, "seebeck_mass_in_electron_masses": {"300 K": [0.19, 0.23, 0.52, null], "600 K": [0.31, 0.35, 0.58, 1.6], "900 K": [0.52, 0.54, 0.73, 1.5]}, "highest_power_factor_over_relaxation_time_1e10_W_per_m_K2_s": {"300 K": 22, "600 K": 58, "900 K": 98}, "doping_at_that_power_factor_per_cm3": {"300 K": 1e+21, "600 K": 1e+21, "900 K": 1e+21}, "seebeck_coefficient_at_that_power_factor_microvolt_per_K": {"300 K": -56, "600 K": -90, "900 K": -119}, "with_a_coefficient_of_at_least_100_microvolt_per_K": {"highest_power_factor_over_relaxation_time_1e10_W_per_m_K2_s": {"300 K": 3.6, "600 K": 52}, "doping_at_that_power_factor_per_cm3": {"300 K": 3e+19, "600 K": 7e+20}, "seebeck_coefficient_at_that_power_factor_microvolt_per_K": {"300 K": -100, "600 K": -100}}, "gap_of_these_bands_eV": 0.28}, "ground_state": {"method": "r²SCAN+rVV10", "program": "dft", "energy_above_hull_meV_per_atom": 30, "magnetic_order": "none"}, "notes_on_the_results": {"notes": ["The bands are r²SCAN's, corrected by a fit to HSE06's own levels at 38 k-points. Near the edges the fit misses a point that is left out of it by about 3 meV, on average.", "The bands have a gap of 0.28 eV, against a gap of 0.16 eV in r²SCAN with spin–orbit coupling.", "Within 0.3 eV of their bottom, the conduction bands have minima at a point near k = (0, 0.01, 0.07) (one valley, in one spin–orbit branch), at a point near k = (0, 0.09, 1.13) (6 valleys, in one spin–orbit branch, 0.14 eV higher) and at a point near k = (0, 0.09, 1.16) (6 valleys, in one spin–orbit branch, 0.24 eV higher). Here k is in the reciprocal axes of the conventional cell. Valleys with a barrier of under 15 meV between them count as one. Where the coupling parts the spins, a valley that is named for a point may lie beside it. Where two bands cross, the interpolation can make the crossing look like a valley.", "The sums count the calculated bands' states within 1.2 eV of the band edges, with BoltzTraP2's limit on the Fermi function's argument (fd._FD_XMAX) set to 60. For the second set, our script finds the mean squared velocity at each energy in bins of 0.005 meV, on up to eight randomly shifted k-meshes.", "BoltzTraP2 interpolated the bands from 1,472 k-points that symmetry leaves distinct, and misses further points near the edges by about 2 meV. The crystal's lattice planes lie up to 10.1 Å apart, so each k-point near a band edge was put on a line of 16 across the zone, at right angles to those planes. As a check, the sums were repeated with lines of half as many, and with a Fourier series that is smoother from one line to the next, and on a coarser mesh of the interpolated bands, each time with other random shifts. That changes the given tables of Seebeck coefficients and conductivities by 5% or less, with a coefficient's size taken as at least 86 μV/K and at most 500. Any that it changes by over 5%, or doesn't give, is null, as is an axis's coefficient wherever its conductivity is. So is any mass or power factor that rests on one, or itself changes by over 10%, or whose best doping isn't settled.", "The undoped crystal's own electrons and holes change the coefficient by 10 μV/K or more up to 10¹⁸ per cm³ at 600 K and up to 10¹⁹ at 900 K, and the second set's often at heavier doping and lower temperature too. Those values hang on the gap, and on giving electrons and holes the same relaxation time.", "The undoped values hang on the gap, and the coefficient above all on the assumption that electrons and holes have the same relaxation time. At 600 and 900 K the two sets disagree even in its sign, so the bands alone don't settle it. At 300 K they hold only for a perfect crystal, since a real one's defects can outnumber so few carriers.", "A Seebeck coefficient is also null where the Fermi level would lie over 0.5 eV beyond the gap, which wasn't calculated.", "The highest power factor is sought among the dopings of 10¹⁷ to 10²¹ per cm³ that give the coefficient the carriers' own sign, and leave the Fermi level within 0.5 eV of the gap. At 300, 600 and 900 K it is still rising at one of those limits. At 300 and 600 K its coefficient is under 100 μV/K in size, so the carriers' own conduction of heat would leave a poor thermoelectric.", "The remaining notes are on the crystal's structure and ground state.", "The crystal lies 30 meV per atom above another structure of this formula, a measured one (COD 9007591) in space group R-3m."]}, "run_times": {"this_property": ["r²SCAN single point, 2 runs (5 atoms): 7 s (100 k-points) and 11 s (338 k-points) on 4 vCPUs (AMD EPYC).", "r²SCAN single point with band energies, 4 runs (5 atoms, 169 k-points): from 7 s (bands at 11 k-points) to 15 s (bands at 88 k-points) on 4 vCPUs, summing to 42 s.", "r²SCAN+SOC single point with band energies, 4 runs (5 atoms, 121 k-points): from 11 s (bands at 32 k-points) to 25 s (bands at 139 k-points) on 16 vCPUs (AMD EPYC), summing to 74 s.", "r²SCAN+SOC single point with band energies (5 atoms, 121 k-points, bands at 8 k-points): 15 s on 4 vCPUs (AMD EPYC).", "Gaussian-process model of a hybrid's correction to the bands, 3 runs: 2 s each on 4 vCPUs (Intel Xeon), summing to 6 s.", "HSE06+SOC single point with band energies, 2 runs (5 atoms, 49 k-points, light settings): 1.8 min (bands at 12 k-points) and 2.4 min (bands at 18 k-points) on 16 vCPUs (AMD EPYC).", "r²SCAN+SOC single point with band energies, 7 runs (5 atoms, 121 k-points, bands at 169 k-points): 48 to 61 s each on 16 vCPUs (Intel Xeon), summing to 6.4 min.", "BoltzTraP2, band interpolation and Boltzmann transport, 4 runs (5 atoms, 12 bands): from 60 s to 2.4 min (both of those: 1,472 irreducible k-points) on 4 vCPUs (AMD EPYC), summing to 6.6 min.", "BoltzTraP2, band interpolation and search for valleys (5 atoms, 12 bands, 295 irreducible k-points): 23 s on 4 vCPUs (AMD EPYC).", "Together these used 3.7 vCPU-hours."]}}